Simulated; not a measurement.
{"formula": "SrCa7Mn6Fe2O24", "space_group": "Amm2", "property": "relaxed structure and formation energy", "method": {"name": "r²SCAN+U (U = 1.7 eV on Mn and 2.5 eV on Fe)", "program": "dft", "known_error": "On oxides and halides with a U in our tests, it missed measured formation enthalpies by 0.03 eV per atom and volumes by 1% on average. Its competing phases and elements may have used any of our builds. Put on one zero, their energies agreed within 0.13 meV per atom in nine of ten, but about one magnetic run in fifty ended in another state."}, "notes": ["The hull is built from a list of measured and predicted phases of these elements, in the same method. Most of those were relaxed by a learned potential and then loosely by DFT, which in a few left the potential's cell as it was.", "The energies of the metals with a U, and of O₂, F₂ and Cl₂, each have a shift that is fitted to measured formation enthalpies.", "The states at the Fermi level are averaged over about 0.1 eV.", "A label such as Ca1 counts that element's sites, in the structure's order.", "The formation energy is relative to fcc Sr (ferromagnetic in r²SCAN, unlike the real metal; the moments lower that metal by about 8 meV per Sr atom), fcc Ca, Mn's fitted energy, Fe's fitted energy and O₂'s fitted energy.", "r²SCAN+U can choose the wrong magnetic order, or give one to a crystal that really has none."], "caution": "Some of these results are doubtful; see the notes after them.", "structure": {"cell": {"a": 7.441, "b": 10.585, "c": 10.709}, "sites": [["Sr", "2a", 0, 0, -0.0008], ["Ca", "2a", 0, 0, 0.4951], ["Ca", "2b", 0.5, 0, 0.0045], ["Ca", "2b", 0.5, 0, 0.5028], ["Ca", "4d", 0, 0.2474, 0.2538], ["Ca", "4e", 0.5, 0.2509, 0.2469], ["Mn", "4c", 0.2514, 0, 0.2516], ["Mn", "8f", 0.2512, 0.2489, 0.4999], ["Fe", "4c", 0.2508, 0, 0.7489], ["O", "2a", 0, 0, 0.2221], ["O", "2a", 0, 0, 0.7142], ["O", "2b", 0.5, 0, 0.2878], ["O", "2b", 0.5, 0, 0.7862], ["O", "4d", 0, 0.2466, 0.5372], ["O", "4e", 0.5, 0.2511, 0.4625], ["O", "8f", 0.2116, 0.1243, 0.3756], ["O", "8f", 0.2924, 0.125, 0.6226], ["O", "8f", 0.216, 0.1294, 0.8714], ["O", "8f", 0.2887, 0.1248, 0.1253]], "relaxed_in": "r²SCAN+U (U = 1.7 eV on Mn and 2.5 eV on Fe)", "before_relaxation": {"source": "a calculated one from the Materials Project", "space_group": "Amm2", "cell": {"a": 7.631, "b": 10.858, "c": 10.857}, "sites": [["Sr", "2a", 0, 0, 0], ["Ca", "2a", 0, 0, 0.4997], ["Ca", "2b", 0.5, 0, 0.0002], ["Ca", "2b", 0.5, 0, 0.4997], ["Ca", "4d", 0, 0.2498, 0.25], ["Ca", "4e", 0.5, 0.2497, 0.2499], ["Mn", "4c", 0.2505, 0, 0.2504], ["Mn", "8f", 0.2505, 0.2495, 0.4999], ["Fe", "4c", 0.2505, 0, 0.7493], ["O", "2a", 0, 0, 0.2525], ["O", "2a", 0, 0, 0.7476], ["O", "2b", 0.5, 0, 0.2502], ["O", "2b", 0.5, 0, 0.7495], ["O", "4d", 0, 0.2474, 0.4999], ["O", "4e", 0.5, 0.2497, 0.5], ["O", "8f", 0.2503, 0.1246, 0.3748], ["O", "8f", 0.2505, 0.1266, 0.6229], ["O", "8f", 0.2524, 0.128, 0.8755], ["O", "8f", 0.2527, 0.1261, 0.1266]]}}, "values": {"formation_energy_eV_per_atom": -2.444, "energy_above_hull_meV_per_atom": 30, "band_gap_eV": 0.0, "states_at_fermi_level_per_eV_per_atom": 0.06, "unenhanced_sommerfeld_coefficient_mJ_per_K2_per_mol_of_atoms": 0.14, "density_g_per_cm3": 4.7, "volume_Å3_per_atom": 10.54, "magnetic_order": "ferrimagnetic", "kind_of_order_is_decided_in_this_method": true, "net_moment_μB_per_formula_unit": 14.0, "dimensions_of_bonding": 3, "is_polar": true, "nearest_neighbours_Å": {"Mn–O": 1.88, "Fe–O": 1.9, "Ca–O": 2.3, "Sr–O": 2.39}, "neighbours": {"Sr": "11 O at 2.39 to 2.86 Å [1 more O at 3.05 Å]", "Ca1": "12 O at 2.35 to 2.92 Å [distorted CaO₁₂ cuboctahedron]", "Ca2, Ca3, Ca4 and Ca5": "11 O at 2.30 to 2.92 Å [1 more O at 3.03 to 3.05 Å]", "Mn1 and Mn2": "6 O at 1.88 to 1.92 Å [MnO₆ octahedron, angles 87 to 93°]", "Fe": "6 O (2 at 1.90, 2 at 1.91 and 2 at 1.92 Å) [FeO₆ octahedron]", "O1": "2 Mn at 1.90 Å (161° apart), 1 Sr at 2.39 Å and 2 Ca at 2.64 Å", "O2 and O4": "2 Fe at 1.90 Å (156 to 158° apart) and 3 Ca (1 at 2.34 to 2.35 and 2 at 2.67 to 2.71 Å)", "O3 and O6": "2 Mn at 1.89 Å (156° apart) and 3 Ca (1 at 2.30 to 2.31 and 2 at 2.67 to 2.69 Å)", "O5": "2 Mn at 1.91 Å (156° apart), 2 Ca at 2.32 and 2.65 Å and 1 Sr at 2.71 Å", "O7": "2 Mn at 1.89 and 1.90 Å (162° apart) and 4 Ca (2 at 2.42 to 2.43 and 2 at 2.86 to 2.88 Å)", "O8": "1 Mn at 1.88 Å, 1 Fe at 1.92 Å (Mn–O–Fe 161°) and 4 Ca (2 at 2.40 to 2.43 and 2 at 2.89 to 2.92 Å)", "O9": "1 Mn at 1.90 Å, 1 Fe at 1.91 Å (Mn–O–Fe 164°), 3 Ca (1 at 2.42, 1 at 2.80 and 1 at 2.89 Å) and 1 Sr at 2.52 Å", "O10": "2 Mn at 1.91 and 1.92 Å (163° apart), 3 Ca (1 at 2.43, 1 at 2.44 and 1 at 2.86 Å) and 1 Sr at 2.86 Å"}, "shortest_distances_of_other_pairs_Å": {"Ca–Mn": 3.21, "Ca–Fe": 3.22, "Sr–Mn": 3.25, "Sr–Fe": 3.27, "Ca–Ca": 3.68, "Mn–Mn": 3.7, "Fe–Fe": 3.71, "Sr–Ca": 3.72, "Mn–Fe": 3.75}, "lowest_mixture_of_other_formulas": [{"formula": "Ca2Mn3O8", "space_group": "C2/m", "share_of_atoms": 0.487, "formation_energy_eV_per_atom": -2.432, "structure_is_from": "the Materials Project"}, {"formula": "Ca2MnO4", "space_group": "I4_1/acd", "share_of_atoms": 0.263, "formation_energy_eV_per_atom": -2.784, "structure_is_from": "the Materials Project"}, {"formula": "CaFeO3", "space_group": "Pnma", "share_of_atoms": 0.125, "formation_energy_eV_per_atom": -2.231, "structure_is_from": "the Materials Project"}, {"formula": "SrFeO3", "space_group": "Pm-3m", "share_of_atoms": 0.125, "formation_energy_eV_per_atom": -2.236, "structure_is_from": "the Materials Project"}], "energy_above_that_mixture_meV_per_atom": 30}, "notes_on_the_results": {"notes": ["DFT reaches this structure both by itself and after a learned potential has taken the relaxation's first steps. No distortion of lower symmetry was looked for, except any that an order of spins or orbitals brings, so the crystal may be unstable against one.", "The crystal's relaxation moved far from the starting structure.", "Through its 11 O, Sr shares faces with 4 Ca and 6 Mn, edges with 2 Ca and 2 Fe, and corners with 11 Ca. Through its 11 to 12 O, each Ca shares faces with 0 to 2 Sr, 2 to 6 Ca, 4 to 6 Mn and 0 to 2 Fe, edges with 0 to 1 Sr, 0 to 2 Ca, 0 to 2 Mn and 0 to 2 Fe, and corners with 0 to 4 Sr and 6 to 10 Ca. Through its 6 O, Mn1 shares faces with 1 Sr and 6 Ca, an edge with 1 Ca, and corners with 6 Mn (Mn–O–Mn 156 to 163°). Through its 6 O, Mn2 shares faces with 1 Sr and 5 Ca, edges with 2 Ca, and corners with 4 Mn (Mn–O–Mn 156 to 163°) and 2 Fe. Through its 6 O, Fe shares faces with 6 Ca, edges with 1 Sr and 1 Ca, and corners with 4 Mn and 2 Fe (Fe–O–Fe 156 to 158°).", "No other structure of this formula was found to lie lower.", "Occupations of the d shells' natural orbitals, out of 1 for each spin, with U = 2.5 eV on Fe and 1.7 eV on Mn: Mn1, majority 0.99 × 3, 0.47, 0.46 and minority 0.31 × 2, 0.16 × 2, 0.15; Mn2, majority 0.99 × 3, 0.53, 0.47 and minority 0.30, 0.29, 0.15 × 2, 0.14; Fe, majority 1.00 × 3, 0.88, 0.84 and minority 0.31, 0.30, 0.17 × 2, 0.16.", "The electrons with a U may settle in several states, and this is the lowest that a search found in this cell.", "The crystal comes out as a metal with its U, which suits insulators: a U favours moments, and an order of charges or orbitals that would open a gap can be missed."]}, "run_times": {"relaxation_and_ground_state": ["The learned potential PET-OMat, first guess at the structure, which DFT may not use (40 atoms): 21 s on 4 vCPUs (AMD EPYC).", "r²SCAN+U single point, 84 runs: from 14 s (40 atoms, 3×3×3 k-mesh, spin-polarised) to 3.6 min (40 atoms, 105 k-points, spin-polarised, light settings) on 16 vCPUs, summing to 1.8 h.", "r²SCAN+U single point, 6 runs (40 atoms, 16 k-points, spin-polarised, light settings): 74 s to 2.6 min each on 4 vCPUs (Intel Xeon), summing to 10 min.", "r²SCAN+U search for the lowest filling of the orbitals, 3 runs (40 atoms, 8 k-points, spin-polarised, light settings): 77 s to 8.1 min each on 4 vCPUs (Intel Xeon), summing to 17 min.", "r²SCAN+U relaxation, 5 runs (spin-polarised): from 43 s (40 atoms, 32 k-points, 7 steps) to 2.9 min (40 atoms, 96 k-points, 5 steps) on 16 vCPUs, summing to 7.9 min.", "r²SCAN+U single point with band energies, 2 runs (40 atoms, 200 k-points, spin-polarised): 2.3 min (bands at 21 k-points) and 8.9 min (bands at 110 k-points) on 16 vCPUs (Intel Xeon).", "Together these used 36 vCPU-hours."]}}